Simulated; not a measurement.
{"formula": "AgIn4Sn4", "space_group": "I-42m", "property": "optical response and colour of a metal", "method": {"name": "r²SCAN", "program": "dft", "known_error": "In our tests on 21 metals, its reflectance near 633 nm missed the measured one by 4 percentage points in the median, but by 19 to 28 in copper, TiN and AuAl₂, and in an earlier test by 38 in VN."}, "notes": ["The spectrum is that of independent particles, without local fields or spin–orbit coupling. The free electrons' damping isn't calculated, but taken as 0.1 eV. The transitions between bands are smeared by 0.1 eV, and their lifetimes, which would smooth peaks and dips, are left out.", "A reflectance is a flat surface's at normal incidence, and the colour is that of its mirror reflection in daylight. They and ε are means over polarisations. The film is free-standing and has that mean ε, and the sunlight is AM1.5G. The sphere is far smaller than the wavelength, and a value for a range is a mean over photon energy.", "The lowest plasmon is taken as the first energy at which ε₁ rises through zero with an ε₂ under 2, or under 5 if that zero is sharp. The strongest peak of energy loss can lie far higher. Over 8 eV ε₁ often grazes zero, so the plasmon can be many eV wide, and another zero could have counted. Its energy hasn't been tested against measurement.", "The remaining notes are on the crystal's structure and ground state.", "r²SCAN puts grey tin, the reference for Sn, about 0.1 eV per atom too far below white tin, the metal (against the real difference in Mehl et al., arXiv:2010.07168). So a metal's formation energy can be about 0.1 eV too high for each Sn atom, as our fit to measured intermetallics also finds, with a wide scatter. That changes its energy above the hull only where elemental Sn is a competing phase."], "caution": "The crystal's structure or ground state is in some doubt; see the notes after the results.", "values": {"unscreened_plasma_energy_of_free_electrons_eV": 6.6, "polarisation_of_plasmon_and_onset": "none, as they are those of the mean ε", "lowest_plasmon_eV": 12.14, "interband_onset_eV": null, "reflectance_percent": {"450 nm": 84, "550 nm": 84, "633 nm": 84, "650 nm": 84}, "permittivity_at_633_nm": {"ε1": -33, "ε2": 21}, "interband_ε2": {"0.5 eV": 100, "0.75 eV": 82, "1 eV": 50, "1.25 eV": 44, "1.5 eV": 49, "2 eV": 19, "3 eV": 5.2, "5 eV": 3.5}, "plasmonic_quality_−ε1/ε2_at_633_nm": 1.6, "colour_CIELAB": {"L*": 94, "a*": 0, "b*": 0, "C*": 0}, "sunlight_absorbed_by_an_opaque_piece_percent": 17, "daylight_through_a_10_nm_film_percent": 17, "width_of_hyperbolic_range_eV": 0.0, "absorption_of_a_small_sphere_in_water_um2_per_um3": {"400 to 700 nm": 6.8, "700 to 1350 nm": 2.0}, "mean_interband_ε2_from_800_to_2500_nm": 62}, "structure": {"cell": {"a": 6.301, "c": 12.381}, "sites": [["Ag", "2a", 0, 0, 0], ["In", "8i", 0.2346, 0.2346, 0.3712], ["Sn", "8i", 0.2625, 0.2625, 0.1301]], "relaxed_in": "r²SCAN", "starting_structure": "a calculated one from the Alexandria database"}, "ground_state": {"method": "r²SCAN", "program": "dft", "energy_above_hull_meV_per_atom": 104, "magnetic_order": "none"}, "notes_on_the_results": {"notes": ["With the transitions between bands, the lowest plasmon lies at 12.14 eV, where the mean ε₁ rises through zero and ε₂, with the free electrons' part, is 0.39.", "Up to 8 eV, the mean ε₂ of the transitions between bands has a local peak of 4.1 at 4.6 eV. It is already over 1 at 0.3 eV, the lowest energy that is looked at, so no onset is given. A clear window, in which it stays under 1 just above the plasmon, is looked for only where the plasmon lies under 5 eV.", "The absorption of a small sphere of it in water has no strong, clear peak between 0.5 and 5 eV, but rises to 139 μm² per μm³ by 5 eV. The sphere's plasmon needs ε₁ near −3.5 and a small ε₂.", "The remaining notes are on the crystal's structure and ground state.", "The crystal's relaxation moved far from the starting structure."]}, "run_times": {"this_property": ["r²SCAN single point with independent-particle optics (9 atoms, 245 k-points, 134 bands, k·p interpolation between the k-points): 2.2 min on 4 vCPUs (Intel Xeon)."]}}